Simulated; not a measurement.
{"formula": "CaMgAg2", "space_group": "P4/mmm", "property": "plasma frequency and Fermi velocity", "method": {"name": "r²SCAN", "program": "The DFT code and BoltzTraP2 26.3.1", "known_error": "In our tests on 28 metals, its plasma frequencies missed the measured ones by 13% in the median and were mostly too high, most of all in the magnets Fe and FeSn, at 1.7 and 2.6 times the measured."}, "notes": ["BoltzTraP2 interpolated the bands from 525 irreducible k-points. The sums over the Fermi surface are at 300 K, without spin–orbit coupling. The plasma frequency is Drude's, unscreened. All electrons are taken to have one mean free path λ, which isn't calculated. Correlations that make electrons heavier are left out."], "structure": {"cell": {"a": 3.508, "c": 6.998}, "sites": [["Ca", "1a", 0, 0, 0], ["Mg", "1b", 0, 0, 0.5], ["Ag", "2h", 0.5, 0.5, 0.2875]], "relaxed_in": "r²SCAN", "starting_structure": "a calculated one from the Alexandria database"}, "values": {"plasma_frequency_eV": 6.44, "rms_fermi_velocity_1e5_m_per_s": 9.1, "resistivity_times_mean_free_path_1e-16_ohm_m2": 11.8, "lowest_plasma_frequency_eV": 6.42, "highest_plasma_frequency_eV": 6.48, "resistivity_times_mean_free_path_along_best_axis_1e-16_ohm_m2": 11.0, "resistivity_times_mean_free_path_along_worst_axis_1e-16_ohm_m2": 12.3}, "ground_state": {"method": "r²SCAN", "program": "dft", "energy_above_hull_meV_per_atom": 32, "magnetic_order": "none"}, "notes_on_the_results": {"notes": ["The plasma frequency is 6.42 eV in the ab plane and 6.48 along c, with a root mean square of 6.44. On their own k-mesh, these sums have 0.41 states per eV and atom at the Fermi level.", "The resistivity times λ is 12.3 × 10⁻¹⁶ Ω m² in the ab plane and 11.0 along c, with a harmonic mean of 11.8."]}, "run_times": {"this_property": ["r²SCAN single point with band energies, 5 runs (4 atoms, 512 k-points): from 9 s (bands at 105 k-points) to 18 s (bands at 525 k-points) on 4 vCPUs (AMD EPYC), summing to 64 s.", "BoltzTraP2, band interpolation and Boltzmann transport, 3 runs (4 atoms, 4 bands): from 10 s (105 irreducible k-points) to 15 s (525 irreducible k-points) on 4 vCPUs (Intel Xeon), summing to 36 s.", "Together these used 6.7 vCPU-minutes."]}}